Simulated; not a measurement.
{"material": "amorphous SiO₂/largely crystalline HfO₂ with an oxide layer of Nb, at 10.9×10¹⁴ cations/cm²", "family": "thinner and thicker dipole layers between amorphous silica and largely crystalline hafnia", "design": {"dopant": "Nb", "codopant": null, "share": 50, "cations": 12}, "added_cations_1e14_per_cm2": {"Nb": 10.88}, "method": "Learned potentials made this structure. NEP89 quenched the two films, and PET-MAD relaxed them, and then, with every mass set to 25 u, melted the middle of the stack at 5000 K, held it at 3200 K for 4.5 ps, cooled it to 1400 K in 9 ps and then to 100 K, and relaxed it. r²SCAN at 500 eV (PAW, Γ point, dipole correction) then relaxed it for up to 12 steps, towards 0.12 eV/Å. Atoms tagged 0 stayed where the potentials put them, and those tagged 2 moved as one body. The undoped stacks' and crystalline oxides' values were calculated beforehand in the DFT code, with the same PAW files. A threshold shift is the vacuum step of a blank, which is the same stack with a layer of HfO₂, less this stack's. The blank's layer has as many cations as this one. What HSE06 adds to the blank is taken from a blank with eight. No cell was tested for whether bonds still join the silica to the hafnia.", "check_against_measurements": "At this dose the method failed its check. With La, Al and Y, mean shifts from the blank were 0.37 V off, where predicting no shift gives 0.29, though the three came out in the measured order. From the stack with no layer, which wasn't the check's zero, they were 0.20 V off. The measured values were interpolated or scaled from other doses, and the other elements and quantities are unchecked at this one. No measured shift was compared for Nb.", "limits": "There is no silicon channel, gate metal or fixed charge, and the layer was put at the interface by hand. The potentials have no explicit long-range electrostatics. PET-MAD's energies favour large dipoles more than r²SCAN's do, so it probably exaggerates differences between layers. The slab's free faces can set its gap. The melt's height is fixed by an assumed volume for each oxide, which the added thickness mostly repeats.", "note": "This is one small glass. Its step scatters from glass to glass by 0.6 to 1.2 V, depending on the layer, so only the mean of many is a prediction. A state's shares are as the DFT code divides it among the atoms, and another division would give other shares.", "zero_of_the_shifts": "The blank only adds HfO₂ to HfO₂, which should shift nothing, yet its vacuum step lies 0.41 ± 0.05 V from that of the stack with no layer, for an unknown cause. So the zero of these shifts is unsure by about that much, and those from the blank were mostly more negative than the measured ones.", "threshold_shift_of_all_cells_V": {"mean": -0.447, "standard_error": 0.063, "cells": 127, "mean_from_the_stack_with_no_layer": -0.03}, "r2SCAN": {"vacuum_step_hafnia_less_silica_eV": -1.596, "slab_gap_eV": 3.286, "highest_filled_state_shares": {"O": 0.95, "Si": 0.0, "Hf": 0.03, "Nb": 0.02}, "lowest_empty_state_shares": {"O": 0.31, "Si": 0.0, "Hf": 0.01, "Nb": 0.68}, "threshold_shift_V": -0.208, "largest_force_left_eV_per_angstrom": 1.004, "dopants": {"Nb": {"effective_coordination_number": 4.51, "oxygen_bond_angstrom": 1.907, "share_of_its_oxygens_on_Si": 0.19, "share_of_its_oxygens_on_Hf": 0.48}}, "Si_O_Si_bridges": 44, "oxygens_on_one_Si": 8, "O_O_bonds": 0}, "structure_from_the_learned_potentials": {"cell_angstrom": [10.5, 10.5, 32.0], "elements": "O O Si O O O O O O Si Si O Si Si Si O O O Si O O O Si O O O Si Si O O Si O O O Si O Si O O Si O O O O O Si O Si O Si Si O O Si Si Si O O O O O Si O O O O Si Si O O O O Hf Hf O Hf O O Hf O Hf O O Hf Hf O Hf O Hf O O O O O O Hf O O O O O Hf O Hf O O Hf Hf O O Hf O O O O O O O O O Hf O O O O Hf O O Hf Hf Hf O O Hf O Hf Hf O O O O O Hf O O O O O Nb O Nb Nb O O O O Nb Nb Nb O O O O O O Nb Nb O O Nb O O O O O Nb O O Nb O O Nb O O O O", "tags": "100001000111110101000100000111101001000111011101100111001001000100101010111212121111222121222211111122111121212122212122121122121111222222221122111111111111111111111111111111111111111111", "positions_angstrom": [[5.379, 4.36, 10.47], [2.27, 1.735, 8.672], [4.449, 5.534, 6.474], [8.019, 7.15, 5.482], [8.524, 3.012, 6.706], [10.212, 4.004, 11.558], [5.318, 6.712, 5.734], [0.569, 9.319, 8.922], [6.514, 10.289, 7.972], [2.809, 0.739, 9.835], [1.117, 9.299, 11.674], [5.814, 8.366, 9.908], [7.476, 1.456, 11.943], [10.328, 4.645, 13.069], [6.81, 8.898, 8.79], [4.632, 1.036, 16.788], [5.598, 1.404, 6.109], [8.321, 9.06, 9.409], [6.651, 0.181, 6.374], [6.735, 7.722, 7.68], [9.37, 0.597, 8.126], [4.245, 0.776, 13.046], [8.494, 4.187, 7.819], [1.124, 5.967, 8.598], [9.398, 8.479, 7.173], [2.342, 7.92, 7.451], [1.857, 1.486, 7.084], [9.119, 3.497, 10.478], [4.216, 1.216, 10.445], [10.171, 6.232, 13.367], [6.518, 4.234, 11.654], [7.057, 4.287, 8.519], [3.865, 4.568, 12.673], [2.818, 5.676, 6.38], [5.484, 4.293, 8.864], [9.24, 3.926, 14.101], [4.62, 2.615, 6.607], [8.17, 0.663, 5.937], [8.886, 5.684, 7.403], [4.485, 7.955, 10.704], [3.136, 2.02, 19.029], [4.773, 6.978, 11.927], [1.88, 10.378, 6.852], [3.388, 7.173, 9.792], [8.579, 1.983, 10.843], [1.909, 6.526, 10.062], [4.791, 5.529, 8.07], [2.426, 4.129, 12.127], [4.123, 9.325, 11.474], [1.972, 9.331, 8.086], [1.638, 6.504, 7.131], [7.921, 4.531, 10.91], [2.463, 2.536, 11.929], [4.765, 5.847, 13.034], [9.27, 1.555, 6.802], [6.573, 7.714, 6.06], [1.298, 7.788, 11.002], [0.367, 1.914, 6.525], [4.869, 4.063, 5.875], [6.44, 0.306, 11.448], [4.868, 2.918, 8.208], [9.285, 6.987, 6.52], [3.149, 9.836, 9.078], [6.278, 5.237, 12.911], [9.59, 3.572, 8.847], [6.321, 9.27, 5.587], [4.827, 0.28, 11.631], [9.541, 9.507, 8.429], [1.737, 0.182, 10.952], [3.066, 2.214, 6.287], [2.055, 5.153, 10.903], [0.346, 6.641, 6.129], [4.824, 4.411, 22.319], [8.326, 4.3, 22.348], [4.146, 6.426, 14.414], [3.08, 0.739, 24.981], [10.056, 0.544, 22.706], [8.329, 9.83, 24.502], [4.665, 9.654, 22.427], [6.578, 7.425, 26.515], [9.991, 1.762, 20.85], [2.379, 4.431, 17.598], [10.001, 5.708, 22.93], [6.533, 1.727, 21.176], [10.079, 5.986, 24.992], [3.075, 4.612, 26.466], [8.333, 3.322, 26.088], [4.718, 0.42, 20.839], [4.831, 8.573, 26.086], [6.582, 0.225, 22.763], [1.331, 7.102, 24.7], [4.828, 1.857, 24.695], [4.83, 7.104, 24.697], [3.077, 9.863, 26.449], [7.893, 7.925, 21.796], [8.48, 9.634, 22.466], [0.4, 1.431, 13.195], [1.42, 0.862, 20.905], [10.183, 3.206, 22.385], [10.215, 8.505, 22.628], [10.078, 7.424, 26.515], [3.08, 5.986, 24.992], [3.103, 0.507, 22.831], [1.265, 4.472, 22.427], [8.244, 2.799, 20.877], [0.495, 3.372, 19.893], [6.579, 5.989, 24.989], [3.176, 2.462, 16.928], [10.083, 2.172, 26.509], [4.906, 2.91, 20.914], [8.33, 8.576, 26.087], [2.998, 8.468, 22.657], [8.334, 4.581, 24.509], [1.334, 1.856, 24.69], [1.325, 9.828, 24.502], [6.579, 3.159, 22.69], [6.582, 9.868, 26.458], [3.128, 5.684, 22.863], [4.835, 9.829, 24.503], [10.084, 4.614, 26.466], [1.369, 9.756, 22.302], [3.08, 2.169, 26.515], [6.51, 5.694, 22.68], [0.26, 6.033, 18.632], [4.825, 4.578, 24.51], [4.829, 3.322, 26.09], [9.762, 8.312, 19.657], [6.58, 4.615, 26.46], [3.081, 7.09, 21.102], [6.569, 6.78, 20.71], [9.977, 7.026, 21.24], [2.776, 3.213, 22.004], [8.328, 7.105, 24.698], [10.081, 0.737, 24.982], [6.579, 2.175, 26.511], [1.33, 8.572, 26.086], [6.579, 0.739, 24.983], [3.082, 7.422, 26.518], [10.079, 9.866, 26.457], [8.331, 1.856, 24.695], [1.28, 5.955, 21.097], [8.474, 5.655, 20.85], [1.332, 3.321, 26.088], [1.33, 4.577, 24.507], [6.718, 5.072, 16.049], [4.259, 6.313, 17.123], [4.664, 5.689, 20.761], [1.382, 4.317, 13.353], [0.625, 4.277, 18.282], [8.166, 0.824, 13.277], [3.08, 5.561, 15.773], [3.248, 1.721, 20.782], [5.083, 3.379, 17.702], [9.571, 3.907, 17.175], [8.309, 0.142, 20.696], [9.713, 8.712, 14.53], [8.389, 4.157, 15.779], [5.633, 5.131, 17.571], [10.328, 7.086, 15.153], [9.591, 9.292, 17.485], [9.646, 1.011, 18.817], [2.521, 1.561, 15.062], [7.446, 2.549, 16.164], [7.109, 8.317, 19.298], [1.294, 5.692, 15.413], [8.336, 9.582, 18.859], [0.232, 0.509, 17.343], [1.573, 9.922, 18.085], [5.044, 8.118, 21.218], [9.816, 0.018, 13.687], [3.69, 3.889, 15.49], [6.564, 2.748, 12.297], [10.046, 9.579, 11.967], [8.976, 6.149, 15.89], [10.154, 0.558, 15.553], [1.057, 8.057, 18.505], [6.557, 1.674, 19.139], [1.16, 2.196, 17.315], [2.35, 1.124, 13.328], [2.651, 7.31, 19.006], [1.732, 9.669, 13.197], [6.334, 1.457, 17.356], [6.632, 5.675, 18.96], [7.236, 10.333, 17.38], [1.471, 8.52, 20.71], [1.009, 7.758, 16.63]]}, "structure_after_r2SCAN": {"cell_angstrom": [10.5, 10.5, 32.0], "elements": "O O Si O O O O O O Si Si O Si Si Si O O O Si O O O Si O O O Si Si O O Si O O O Si O Si O O Si O O O O O Si O Si O Si Si O O Si Si Si O O O O O Si O O O O Si Si O O O O Hf Hf O Hf O O Hf O Hf O O Hf Hf O Hf O Hf O O O O O O Hf O O O O O Hf O Hf O O Hf Hf O O Hf O O O O O O O O O Hf O O O O Hf O O Hf Hf Hf O O Hf O Hf Hf O O O O O Hf O O O O O Nb O Nb Nb O O O O Nb Nb Nb O O O O O O Nb Nb O O Nb O O O O O Nb O O Nb O O Nb O O O O", "tags": "100001000111110101000100000111101001000111011101100111001001000100101010111212121111222121222211111122111121212122212122121122121111222222221122111111111111111111111111111111111111111111", "positions_angstrom": [[5.353, 4.345, 10.47], [2.27, 1.735, 8.672], [4.449, 5.534, 6.474], [8.019, 7.15, 5.482], [8.524, 3.012, 6.706], [10.192, 3.793, 11.545], [5.318, 6.712, 5.734], [0.569, 9.319, 8.922], [6.514, 10.289, 7.972], [2.829, 0.74, 9.822], [1.12, 9.334, 11.646], [5.77, 8.393, 9.86], [7.443, 1.327, 11.846], [10.206, 4.519, 13.017], [6.81, 8.898, 8.79], [4.464, 1.216, 16.806], [5.598, 1.404, 6.109], [8.32, 9.054, 9.406], [6.651, 0.181, 6.374], [6.735, 7.722, 7.68], [9.37, 0.597, 8.126], [4.225, 0.68, 13.059], [8.494, 4.187, 7.819], [1.124, 5.967, 8.598], [9.398, 8.479, 7.173], [2.342, 7.92, 7.451], [1.857, 1.486, 7.084], [9.087, 3.386, 10.446], [4.224, 1.178, 10.474], [9.978, 6.106, 13.219], [6.496, 4.106, 11.624], [7.057, 4.287, 8.519], [3.689, 4.954, 12.722], [2.818, 5.676, 6.38], [5.484, 4.293, 8.864], [9.136, 3.771, 14.038], [4.62, 2.615, 6.607], [8.17, 0.663, 5.937], [8.886, 5.684, 7.403], [4.54, 7.892, 10.741], [3.036, 2.39, 18.961], [5.111, 7.014, 11.933], [1.88, 10.378, 6.852], [3.418, 7.051, 9.921], [8.509, 1.865, 10.72], [1.882, 6.51, 10.095], [4.791, 5.529, 8.07], [2.352, 4.247, 12.235], [4.064, 9.246, 11.48], [1.972, 9.331, 8.086], [1.638, 6.504, 7.131], [7.91, 4.422, 10.921], [2.606, 2.668, 12.052], [4.914, 5.905, 13.05], [9.27, 1.555, 6.802], [6.573, 7.714, 6.06], [1.308, 7.823, 10.98], [0.367, 1.914, 6.525], [4.869, 4.063, 5.875], [6.415, 0.142, 11.425], [4.868, 2.918, 8.208], [9.285, 6.987, 6.52], [3.149, 9.836, 9.078], [6.258, 5.018, 12.936], [9.59, 3.572, 8.847], [6.321, 9.27, 5.587], [4.805, 0.189, 11.642], [9.541, 9.507, 8.429], [1.765, 0.232, 10.959], [3.066, 2.214, 6.287], [1.874, 5.15, 10.954], [0.346, 6.641, 6.129], [4.682, 4.572, 22.304], [8.203, 4.397, 22.335], [4.602, 6.486, 14.507], [2.94, 0.896, 24.937], [9.912, 0.706, 22.629], [8.189, 9.987, 24.458], [4.533, 9.859, 22.373], [6.438, 7.582, 26.472], [9.902, 1.901, 20.784], [2.05, 4.67, 17.171], [9.842, 5.86, 22.889], [6.391, 1.907, 21.114], [9.939, 6.143, 24.948], [2.935, 4.769, 26.422], [8.193, 3.479, 26.045], [4.566, 0.619, 20.759], [4.691, 8.73, 26.042], [6.447, 0.391, 22.715], [1.191, 7.259, 24.656], [4.688, 2.014, 24.652], [4.69, 7.262, 24.654], [2.937, 10.02, 26.405], [7.783, 8.05, 21.784], [8.354, 9.801, 22.404], [0.415, 1.454, 13.108], [1.336, 1.07, 20.858], [10.09, 3.38, 22.33], [10.131, 8.696, 22.436], [9.938, 7.582, 26.471], [2.94, 6.142, 24.948], [2.985, 0.694, 22.794], [1.139, 4.684, 22.379], [8.149, 2.901, 20.878], [0.424, 3.483, 19.839], [6.439, 6.146, 24.946], [3.067, 2.688, 16.781], [9.943, 2.329, 26.465], [4.787, 3.1, 20.904], [8.19, 8.733, 26.043], [2.893, 8.643, 22.681], [8.194, 4.738, 24.466], [1.194, 2.013, 24.646], [1.185, 9.985, 24.458], [6.454, 3.308, 22.662], [6.442, 10.025, 26.414], [2.983, 5.86, 22.833], [4.695, 9.986, 24.459], [9.944, 4.771, 26.423], [1.294, 9.927, 22.212], [2.94, 2.326, 26.472], [6.368, 5.858, 22.671], [0.09, 6.049, 18.684], [4.685, 4.735, 24.466], [4.689, 3.478, 26.047], [9.846, 8.411, 19.618], [6.44, 4.772, 26.416], [2.988, 7.283, 21.109], [6.411, 6.904, 20.701], [9.719, 7.118, 21.209], [2.639, 3.429, 21.932], [8.188, 7.262, 24.654], [9.941, 0.894, 24.939], [6.439, 2.332, 26.468], [1.19, 8.729, 26.043], [6.439, 0.896, 24.94], [2.942, 7.579, 26.474], [9.939, 10.023, 26.414], [8.191, 2.013, 24.652], [1.12, 6.235, 21.105], [8.276, 5.732, 20.824], [1.192, 3.478, 26.044], [1.19, 4.734, 24.463], [6.855, 5.242, 16.056], [4.204, 6.463, 17.078], [4.535, 5.862, 20.768], [1.257, 4.273, 13.433], [0.456, 4.343, 18.195], [8.184, 0.773, 13.18], [3.16, 5.801, 15.598], [3.117, 1.956, 20.687], [4.951, 3.608, 17.532], [9.399, 3.748, 17.263], [8.105, 0.232, 20.608], [9.712, 8.689, 14.435], [8.38, 4.153, 15.742], [5.618, 5.305, 17.474], [10.462, 7.092, 14.916], [9.434, 9.405, 17.357], [9.659, 1.0, 18.824], [2.477, 1.655, 15.01], [7.287, 2.609, 16.115], [7.146, 8.287, 19.242], [1.814, 6.583, 14.518], [8.28, 9.641, 18.8], [0.198, 0.537, 17.274], [1.525, 9.865, 17.841], [4.945, 8.317, 21.17], [9.853, 0.017, 13.609], [3.598, 4.077, 15.295], [6.484, 2.588, 12.176], [10.041, 9.618, 11.856], [9.372, 5.87, 15.804], [10.161, 0.586, 15.469], [1.038, 8.036, 18.488], [6.417, 2.072, 19.087], [1.115, 2.225, 17.288], [2.357, 1.177, 13.295], [2.576, 7.23, 18.998], [1.662, 9.694, 13.196], [6.173, 1.633, 17.356], [6.454, 5.722, 18.989], [7.031, 10.488, 17.571], [1.676, 8.863, 20.554], [0.874, 7.559, 16.65]]}, "run_times": ["melt and quench of 2 cells with the learned potential PET-MAD, 64 runs (186 atoms): 3,165 to 6,610 s each on 4 vCPUs (AMD EPYC, Intel Xeon).", "r²SCAN relaxation, 128 runs (186 atoms): 113 to 1,153 s each on 16 vCPUs (AMD EPYC, Intel Xeon).", "HSE06 single point, 4 runs (186 atoms): 591 to 1,228 s each on 16 vCPUs (AMD EPYC, Intel Xeon)."]}